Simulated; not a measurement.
{"formula": "BaUP2S8", "space_group": "P4_2/mbc", "property": "lattice thermal conductivity", "of": {"temperature_K": 600}, "method": {"name": "the phonons' Boltzmann equation with three-phonon, four-phonon and isotope scattering but none by spins, and wave-like tunnelling between branches, on forces from r²SCAN+rVV10", "program": "The DFT code, phono3py 4.13 and FourPhonon 1.3, with our own scripts for the force constants", "known_error": "In our test of r²SCAN near 300 K on 7 crystals with such strongly damped phonons, it was typically a factor of 1.4 from the measured value, and mostly too low. None of those was a metal or a magnet, or held hydrogen."}, "notes": ["The crystal is taken as perfectly ordered, and any mixing of its elements on one kind of site, as in a solid solution, would usually lower the conductivity, and greatly if their masses differ widely.", "The conductivity is a mean over directions, for the perfect lattice as it is at 0 K, whether or not that survives to this temperature.", "The force constants were fitted to the forces in 16 randomly displaced supercells, with Born charges found by perturbation theory with PBEsol+U, on the crystal as relaxed in that, with a U of 4 eV on uranium.", "The strongest bonds set the cubic forces' share, which says little of a loosely held atom.", "The carriers' medians are weighted by the heat that each mode carries, and that of the free path needn't be the product of the other two. These medians follow whichever modes still carry the heat, so more scattering can raise them.", "Branches are counted from the lowest at each wavevector.", "The phonons' mesh has 125 wavevectors, and a listed mode's share of the heat is that of all its equivalent wavevectors together. The modes nearest Γ also stand for the longer waves that the mesh misses, so their shares, and those of the lowest frequencies, depend on the mesh.", "Tunnelling between branches is in the conductivity, and is left out of the shares of the heat and of the medians.", "An element's sites are numbered in the order in which the structure lists them.", "The heat capacity and the diffusivity too are the vibrations' alone.", "Wavevectors q are in the reciprocal axes of the conventional cell.", "The vibrations are calculated without spin–orbit coupling, which can shift them with such heavy atoms.", "The remaining notes are on the crystal's structure and ground state.", "A partly filled 5f shell has several states in r²SCAN, and a calculation can end in one that is up to 0.1 eV per atom above the lowest, with another gap and another ranking of the magnetic orders.", "The ground state's moments on uranium are the spins alone, without the orbital moments that spin–orbit coupling brings. The real moments on uranium, and their order, may be quite different, or they may vanish.", "r²SCAN puts the filled 5f levels of uranium too high and the empty ones too low, so the real gap may be much wider than r²SCAN's.", "With spin–orbit coupling a gap in r²SCAN+rVV10 is usually too narrow, so it needn't be nearer the real one than the gap without.", "r²SCAN+rVV10 can choose the wrong magnetic order, or give one to a crystal that really has none."], "caution": "Some of these results are doubtful; see the notes after them.", "values": {"conductivity_W_per_m_K": 0.87, "conductivity_by_axis_W_per_m_K": {"a": 0.75, "b": 0.75, "c": 1.1}, "isotopically_pure_conductivity_W_per_m_K": 0.88, "conductivity_in_100_nm_grains_W_per_m_K": 0.68, "conductivity_by_axis_within_one_100_nm_grain_W_per_m_K": {"a": 0.58, "b": 0.58, "c": 0.87}, "frequency_below_which_heat_is_carried_in_100_nm_grains_cm-1": {"50%": 30, "90%": 69}, "percent_of_heat_by_the_lowest_three_branches_in_100_nm_grains": 56, "lattice_thermal_diffusivity_mm2_per_s": 0.56, "isochoric_heat_capacity_MJ_per_m3_K": 1.57, "heat_carriers": {"median_free_path_nm": 23, "median_speed_km_per_s": 1.8, "median_lifetime_ps": 10, "percent_of_heat_capacity_that_carries_half_the_heat": 0.43}, "frequency_below_which_heat_is_carried_cm-1": {"50%": 29, "90%": 60}, "percent_of_heat_by_frequency_cm-1": {"0 to 10": 5, "10 to 20": 18, "20 to 30": 29, "30 to 40": 28, "40 to 50": 6, "50 to 60": 3, "60 to 70": 4, "70 to 80": 1, "80 to 90": 1, "90 to 100": 1, "over 100": 4}, "percent_of_heat_by_branch": {"1": 23, "2": 22, "3": 15, "4": 9, "5": 15, "6": 2, "7 to 144": 15}, "modes_that_carry_the_most_heat": [{"branch": 5, "at": "q = (0, 0, 1/5)", "equivalent_wavevectors": 2, "frequency_cm-1": 31, "speed_km_per_s": 4.3, "lifetime_ps": 27, "percent_of_heat": 7.9}, {"branch": 4, "at": "q = (1/5, 0, 1/5)", "equivalent_wavevectors": 8, "frequency_cm-1": 33, "speed_km_per_s": 3.6, "lifetime_ps": 10, "percent_of_heat": 6.5}, {"branch": 3, "at": "q = (1/5, 0, 0)", "equivalent_wavevectors": 4, "frequency_cm-1": 20, "speed_km_per_s": 3.3, "lifetime_ps": 20, "percent_of_heat": 5.7}, {"branch": 1, "at": "q = (1/5, 0, 0)", "equivalent_wavevectors": 4, "frequency_cm-1": 10, "speed_km_per_s": 1.6, "lifetime_ps": 80, "percent_of_heat": 5.1}, {"branch": 3, "at": "q = (1/5, 1/5, 0)", "equivalent_wavevectors": 4, "frequency_cm-1": 27, "speed_km_per_s": 3.0, "lifetime_ps": 20, "percent_of_heat": 4.2}, {"branch": 2, "at": "q = (1/5, 0, 0)", "equivalent_wavevectors": 4, "frequency_cm-1": 10, "speed_km_per_s": 1.7, "lifetime_ps": 53, "percent_of_heat": 4.2}, {"branch": 2, "at": "q = (1/5, 0, 1/5)", "equivalent_wavevectors": 8, "frequency_cm-1": 19, "speed_km_per_s": 2.1, "lifetime_ps": 16, "percent_of_heat": 3.7}, {"branch": 1, "at": "q = (1/5, 0, 1/5)", "equivalent_wavevectors": 8, "frequency_cm-1": 15, "speed_km_per_s": 1.6, "lifetime_ps": 20, "percent_of_heat": 2.7}], "heat_capacity_weighted_anharmonic_linewidth_percent_of_frequency": 4.7, "cubic_forces_at_classical_thermal_displacements_percent_of_harmonic": 24, "four_phonon_percent_of_heat_carrying_phonons_scattering": 14, "tunnelling_percent_of_conductivity": 19}, "structure": {"cell": {"a": 11.214, "c": 9.692}, "sites": [["Ba", "4d", 0, 0.5, 0.25], ["U", "4b", 0, 0, 0.25], ["P", "8h", 0.0369, 0.2305, 0], ["S", "8h", 0.1343, 0.0747, 0], ["S", "8h", 0.1395, 0.3764, 0], ["S", "16i", 0.0696, 0.7743, 0.1727]], "relaxed_in": "r²SCAN+rVV10", "starting_structure": "a calculated one from the Materials Project"}, "ground_state": {"method": "r²SCAN+rVV10", "program": "dft", "energy_above_hull_meV_per_atom": 0, "magnetic_order": "ferromagnetic", "kind_of_order_is_decided_in_this_method": false}, "notes_on_the_results": {"notes": ["The forces are those of the ferromagnetic state that was calculated, at 0 K. Its spins then have less symmetry than the crystal, so the fit averages the force constants over their domains, and misses the harmonic forces by 0.7%. Heat that the spins carry is left out, and so is their scattering of phonons. That scattering would lower the lattice's part, above all where the spins are disordered. In our test at 300 K, MnF₂, MnO and MnTe, and NiO and Fe₂O₃ with a U, came out at 0.7 to 1.4 times their measured conductivities, but Cr₂O₃ at 3.4 times.", "The conductivity would be 15% higher without four-phonon scattering, and unchanged in the relaxation-time approximation.", "Our own correction for the longest sound waves, which phono3py's mesh samples poorly, gives 16% of the conductivity.", "The grains' walls are taken to scatter every phonon. The conductivity in grains includes 0.17 W/(m K) of tunnelling, which was calculated again with the walls' scattering added to the modes' widths. The values by axis within one grain include tunnelling.", "Tunnelling isn't calculated again for the mean values without four-phonon scattering and with one isotope of each element, but is held at 0.17 W/(m K).", "By the fitted force constants, the lowest optical mode at Γ is 30 cm⁻¹, moving the atoms mostly perpendicular to c, with 40% of its kinetic energy on U, 29% on S (11% on S3) and 26% on Ba; and the lowest mode of the waves that double the cell, at X, is 22 cm⁻¹, moving the atoms mostly perpendicular to c, with 37% of its kinetic energy on U, 33% on S (15% on S3) and 23% on Ba. Under 40 cm⁻¹ the fit can be off by tens of cm⁻¹, and can hide a weak instability. A mode can be low because its atoms are heavy, so these shares needn't show which atom is held most loosely.", "At 600 K its phonons are strongly damped. Heat then also shifts their frequencies, which is left out, and can change the value by a third or more.", "The fitted force constants give no imaginary phonon.", "Its stability wasn't tested further by a spectrum from frozen waves.", "The remaining notes are on the crystal's structure and ground state.", "A distortion to a lower symmetry shifts atoms by up to 0.02 Å, which is averaged out in the structure that is given.", "The ground state's band edges weren't searched for again with spin–orbit coupling, so its gap with that may be too wide."]}, "run_times": {"this_property": ["Drawing of randomly displaced supercells: 8 s on 4 vCPUs (Intel Xeon).", "r²SCAN+rVV10 single point, 14 runs (spin-polarised): from 14 min (384 atoms, 1 k-point) to 77 min (480 atoms, 2 k-points) on 32 vCPUs, summing to 7.6 h.", "r²SCAN+rVV10 single point, 6 runs (1 k-point, spin-polarised): from 5.9 min (288 atoms) to 56 min (384 atoms) on 16 vCPUs, summing to 2.3 h.", "PBEsol+U single point, with its SCF unconverged (96 atoms, 4 k-points, spin-polarised): 11 min on 16 vCPUs (Intel Xeon).", "PBEsol+U single point (96 atoms, 4 k-points, spin-polarised): 14 min on 32 vCPUs (Intel Xeon).", "PBEsol+U single point, 2 runs (spin-polarised): 2.5 min (96 atoms, 4 k-points) and 3.1 min (48 atoms, 36 k-points) on 16 vCPUs (Intel Xeon).", "PBEsol+U search for the lowest filling of the orbitals (96 atoms, 2 k-points, spin-polarised, light settings): 35 min on 16 vCPUs (Intel Xeon).", "PBEsol+U relaxation, 2 runs (96 atoms, spin-polarised): 18 min (16 k-points, 2 steps) and 24 min (4 k-points, 11 steps) on 16 vCPUs (AMD EPYC).", "PBEsol+U single point with band energies, 2 runs (48 atoms, 36 k-points, spin-polarised): 3.5 min (bands at 16 k-points) and 7.7 min (bands at 47 k-points) on 16 vCPUs (AMD EPYC).", "PBEsol+U DFPT permittivity and Born charges with their ground state (48 atoms, 3×3×3 k-mesh, 4×4×4 k-mesh for the field's response in a reduced basis, spin-polarised): 33 min on 32 vCPUs (Intel Xeon).", "phono3py and FourPhonon, phonon Boltzmann transport with three-phonon scattering and randomly sampled four-phonon processes, after a fit of force constants to given forces (48 atoms, 125 three-phonon q-points): 7.1 min on 16 vCPUs (AMD EPYC).", "Together these used 333 vCPU-hours."]}}